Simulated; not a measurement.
{"formula": "UCuSb2", "space_group": "P2_1/m", "property": "electric field gradients and quadrupole couplings", "method": {"name": "r²SCAN", "program": "dft", "known_error": "In our tests on 74 crystals, none a known magnet or with a U, 83 quadrupole couplings lay typically 10% from the measured ones, but small ones can be far off, and in four salts with nearly degenerate d orbitals Fe's Mössbauer splittings were mostly 1.6 to 3 times too large."}, "notes": ["The gradients are for atoms at rest. Vzz is the tensor's principal value of largest size. A coupling is the size of eQVzz/h, for the isotope's tabulated quadrupole moment Q (Stone, IAEA, INDC(NDS)-0833, 2021). A site's number counts its element's sites in the structure's order.", "Spin–orbit coupling is left out, which can move the gradients at and beside U and Sb. In our tests it moved some heavy elements' by next to nothing, and Bi's in Bi₂Se₃ by over half.", "The gradients are those of the magnetic state, whose order, uneven filling of the orbitals or slight distortion can give a site a gradient or an asymmetry that the structure's symmetry forbids. Where it makes a site's atoms differ, the largest is given. An NQR line leaves out the hyperfine field of that order, which would split it.", "The remaining notes are on the crystal's structure and ground state.", "A partly filled 5f shell has several states in r²SCAN, and a calculation can end in one that is up to 0.1 eV per atom above the lowest, with another gap and another ranking of the magnetic orders. In our tests, r²SCAN's volumes for metals with moments on uranium ran from 4% too small to 7% too large. An order of the 5f electrons can distort a crystal far more here than it really does: in our tests it strained a cubic one by 3.5%.", "DFT can miss strong correlation in the 5f bands of uranium, so the real states at the Fermi level may be quite different.", "r²SCAN can give a metal moments that are too large, or that the real one lacks, and can choose the wrong order."], "caution": "Some of these results are doubtful; see the notes after them.", "structure": {"cell": {"a": 4.372, "b": 4.303, "c": 9.94, "beta": 91.12}, "sites": [["U", "2e", 0.2384, 0.25, 0.2512], ["Cu", "2e", 0.7795, 0.25, 0.9988], ["Sb", "2e", 0.2685, 0.25, 0.8448], ["Sb", "2e", 0.7478, 0.25, 0.4991]], "relaxed_in": "r²SCAN", "starting_structure": "a calculated one from the Materials Project"}, "values": {"sites": {"U": {"Vzz_1e21_V_per_m2": null}, "Cu": {"Vzz_1e21_V_per_m2": -0.63, "asymmetry": 0.49, "Vzz_axis": "at 58° to its shortest bond (to Sb)", "isotope": "63Cu", "quadrupole_coupling_size_MHz": 3.37, "highest_NQR_line_MHz": 1.75}, "Sb1": {"Vzz_1e21_V_per_m2": 8.4, "asymmetry": 0.25, "isotope": "121Sb", "quadrupole_coupling_size_MHz": 110, "highest_NQR_line_MHz": 32.7}, "Sb2": {"Vzz_1e21_V_per_m2": -35.9, "asymmetry": 0.03, "isotope": "121Sb", "quadrupole_coupling_size_MHz": 472, "highest_NQR_line_MHz": 142}}}, "ground_state": {"method": "r²SCAN", "program": "dft", "energy_above_hull_meV_per_atom": 3, "magnetic_order": "ferromagnetic", "kind_of_order_is_decided_in_this_method": false}, "notes_on_the_results": {"notes": ["In 10²¹ V/m², Vzz comes out as +4.49 (asymmetry 0.91) at U. That isn't given as a value, since the f shell may be partly filled, and this calculation can't be relied on for which of its orbitals are filled.", "By Löwdin's projections, Cu's d orbitals hold 9.76 electrons, and dxy + dx²−y² − (dxz + dyz)/2 − dz² is +0.02, with z along the axis of Vzz. These counts move charge from anions to cations, so they compare only between sites with like neighbours, and to about 0.03 electron. A positive imbalance makes Vzz more positive, but uneven p orbitals, which aren't counted, often outweigh it.", "At Sb1 and Sb2, a coarser mesh of k-points may change the gradient by up to a quarter, or by 0.04 × 10²¹ V/m² where it is small.", "Where the asymmetry is near 1, Vzz's sign and axis say little.", "The remaining notes are on the crystal's structure and ground state.", "The crystal's relaxation began in space group P4/nmm with 8 atoms in the primitive cell, and didn't keep that symmetry.", "The ground state's moments on uranium are the spins alone, without the orbital moments that spin–orbit coupling brings. The real moments on uranium, and their order, may be quite different, and in many such metals they vanish.", "The magnetic order is undecided, since an order that lay near or below parallel spins in rougher runs has no final run on this structure."]}, "run_times": {"this_property": ["r²SCAN single point with electric field gradients, 2 runs (16 atoms, spin-polarised): 3.8 min (240 k-points) and 8.0 min (512 k-points) on 16 vCPUs (AMD EPYC).", "r²SCAN single point (16 atoms, 256 k-points, spin-polarised): 4.7 min on 16 vCPUs (AMD EPYC).", "Together these used 4.4 vCPU-hours."]}}